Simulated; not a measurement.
{"film": "amorphous In–Zn oxide (In:Zn = 1:3)", "defect": "one added H", "method": "Plane-wave PAW DFT in VASP 6.6.1, with the potentials In_d, Ga_d_GW, Zn, O and H, at 450 eV, in a periodic amorphous cell of about 72 metal atoms, made self-consistent at the one k-point (¼, ¼, ¼). Each run begins with a rough one in PBEsol, which in a charged cell gives a BRMIX warning, as it starts from neutral atoms. Every run is a single point at a structure that r²SCAN relaxed in our DFT code, in a cell that a learned potential had quenched. A defect's structure is a minimum from a search about one site. It needn't be the lowest there, nor its charge the stable one. The cell has one defect for about 100 O, and a uniform background cancels any charge. Its O are matched to the perfect film's by the least movement, which also names any vacant site, and a distance from the defect is from the nearest of that site and its H. r²SCAN and LAK are meta-GGAs, and HSE06 is a screened hybrid. A shift is a core electron's binding energy, as XPS sees it, less its element's mean in the perfect cell. An initial-state shift has no hole, and is that of the depth of r²SCAN's 1s level, for the metals too. A shift with the hole comes from the cost in total energy of taking an electron from one atom's O 1s, In 3d, Ga 2p or Zn 2p shell and out of the cell, while the valence electrons relax, without spin, and the atoms and the other core electrons are held. That cost less the 1s level's depth is set against its mean over eight O, or two atoms of that metal, drawn at random from the perfect cell, and the difference is added to the initial-state shift. A defect's cell is aligned with the perfect one on the levels of the half of the atoms that lie furthest from the defect. The atoms described are any hydroxyl's O, the nearest metal to any H on metal and, where electrons are trapped, the nearby metal or pair of metals whose spheres gain most s electrons in r²SCAN. Beside an H, those must also match the metals that hold the electrons in our DFT code. If that leaves no O or no metal, the most changed one is added, which is that within 4 Å whose 1s level the defect moves most, up or down. In, Ga and Zn count as bonded to O within 2.65, 2.35 and 2.5 Å, and to H within 2.45, 2.2 and 2.25, and H to O within 1.3.", "film's_making": "The film is modelled by 7 cubic, periodic and stoichiometric cells of 153 atoms, with no surface and no hydrogen of their own. A learned potential cooled each from a melt, at 30 K/ps from 1,900 to 700 K, at no pressure. Most compositions were cooled more slowly, but those like this one then tend to crystallise. 3 more of this film's cells were dropped for beginning to crystallise. r²SCAN relaxed the cells to zero pressure, though a cube keeps a shear stress of about 1 GPa, and aged them: it put a vacancy (neutral, and +2) or a proton at each O, or a hydride beside each metal atom, relaxed, undid that and relaxed again, and kept any form that was over 0.04 eV lower with no O–O or metal–metal bond. A wider search can still find lower ones. A sputtered or ALD film isn't made so, and its structure may differ.", "known_errors": "An initial-state shift can have the wrong sign beside a defect: in our first 450 or so defects, r²SCAN's hole added 0.4 to 1.0 eV at a hydroxyl, and took 0.3 to 1.0 eV from a metal with trapped electrons, 0.2 ± 0.1 from a hydride's metal and 0.1 ± 0.2 from an O beside a vacancy. Beside a charged defect that was alone, with no free carriers, the shifts would be roughly 0.2 eV higher for each positive charge and lower for each negative one, which can be 100% of them, and that isn't added. The few drawn atoms leave the zero of the shifts with a hole unsure by about 0.04 eV, or 8% of a shift of 0.5 eV. In five defects' cells, a cutoff of 600 eV or four k-points moved r²SCAN's shifts by at most 0.01 eV, or 2% of their mean size. Between gases, such shifts were within about 5% of those of PySCF with all electrons, though each metal had only two or three gases. No larger cell was tried, and no second code has repeated a film.", "lab_check": "Against hydroxyls' measured O 1s shifts in eight crystalline hydroxides and oxyhydroxides, r²SCAN's were 14% (0.16 eV) off on average, mostly too small, which passes our bar of 25%. LAK's and HSE06's were 12% off. In amorphous InGaZnO₄, ZnGa₂O₄ and ZnAl₂O₄, seven separations of O 1s from a metal's line, less the same in that metal's own oxide, were 92% (0.23 eV) off in r²SCAN, which misses that bar, though the sources themselves scatter by 0.1 to 0.3 eV. The shifts of metal–metal bonds in GaSe and InSe had the right sign and were 33% too small, but are too few for a test. No shift at a vacancy or a hydride was checked.", "series": "XPS shifts: added H atoms in amorphous In–Zn oxide (In:Zn = 1:3)", "cell": {"name": "cell 4, site 100", "atoms_with_no_defect": "In18 Zn54 O81", "side_Å": 12.36, "film's_density_g/cm³": 6.03}, "charge": "−1", "hydrogen_is": "H on metal", "atoms_within_4_Å_of_the_defect_or_described_below,_by_their_numbers_in_this_cell,_xyz_in_Å": "H 153: 0.00 0.00 0.00; Zn 18: -1.28 1.01 -0.31; Zn 37: 0.52 0.66 1.52; O 135: 2.09 1.37 0.39; O 139: 0.38 -1.18 2.40; O 100: -2.45 -0.32 -1.17; O 145: -1.78 1.21 1.68; Zn 68: 1.47 0.20 -2.46; In 4: 2.84 -0.51 0.29; O 117: 2.13 -1.33 -1.49; O 121: -0.09 1.45 -2.60; Zn 63: -1.82 -2.20 -1.12; Zn 52: -1.70 -0.46 2.65; O 96: -0.58 -1.67 -2.70; Zn 26: -0.61 -2.74 1.65; O 124: -1.21 3.03 -0.26; Zn 39: 0.77 -2.77 -1.64; O 89: -0.45 -3.33 -0.25; O 102: 0.79 2.31 2.51; O 133: -2.41 -1.95 1.75; In 10: -1.74 0.10 -3.22; Zn 44: 2.78 2.71 -0.85", "about_this_form": ["This form came from a search for H on metal, which usually isn't the lowest at this charge: in r²SCAN a hydroxyl beside a metal–metal bond is often lower."], "atoms": [{"line": "O 1s of atom 135", "is": "the most changed O within 4 Å", "neighbours_(and_how_many_O_each_metal_has)": "Zn at 1.94 Å (4 O), In at 2.03 Å (5 O), Zn at 2.06 Å (4 O), Zn at 2.09 Å (6 O)", "from_the_defect_Å": 2.53, "in_the_perfect_film": "Zn at 2.02 Å (4 O), In at 2.12 Å (5 O), Zn at 2.14 Å (5 O), Zn at 2.17 Å (4 O)", "moved_from_there_Å": 1.06, "initial-state_shift_in_r²SCAN_eV": -0.5, "of_which_the_change_from_the_perfect_film_eV": -0.68, "shift_with_the_hole_eV": {"r²SCAN": -0.52, "LAK": -0.56, "HSE06": -0.54}}, {"line": "Zn 2p of atom 18", "is": "the nearest metal to an H on metal", "neighbours": "O at 1.97, 2.02 and 2.07 Å; H at 1.66 Å; nearest metal Zn at 2.60 Å", "from_the_defect_Å": 1.66, "in_the_perfect_film": "O at 2.06, 2.07, 2.08, 2.14 and 2.14 Å; nearest metal Zn at 2.84 Å", "moved_from_there_Å": 0.43, "initial-state_shift_in_r²SCAN_eV": 0.6, "of_which_the_change_from_the_perfect_film_eV": 0.38, "shift_with_the_hole_eV": {"r²SCAN": 0.28, "LAK": 0.27, "HSE06": 0.27}}], "other_atoms_within_4_Å": {"columns": "the atom (and its neighbours), its distance from the defect in Å, its initial-state shift in r²SCAN, and the change in that from the perfect film, in eV", "rows": ["Zn 37 (4 O and 1 H, was 4 O) 1.74 0.58 0.15", "O 139 (Zn4) 2.70 0.10 -0.12", "O 100 (InZn3) 2.73 0.18 -0.03", "O 145 (InZn4) 2.73 0.02 -0.32", "Zn 68 (4 O) 2.88 -0.24 -0.01", "In 4 (5 O) 2.90 -0.21 -0.41", "O 117 (InZn3) 2.92 -0.08 0.06", "O 121 (In3Zn, was In3Zn2) 2.98 0.08 -0.07", "Zn 63 (4 O) 3.07 -0.17 -0.02", "Zn 52 (4 O) 3.18 -0.11 -0.20", "O 96 (InZn3) 3.23 -0.56 -0.03", "Zn 26 (4 O) 3.26 -0.14 0.01", "O 124 (In2Zn2) 3.27 0.29 0.16", "Zn 39 (4 O) 3.31 -0.19 -0.02", "O 89 (InZn3) 3.37 0.04 0.00", "O 102 (InZn3) 3.51 -0.40 -0.32", "O 133 (InZn2) 3.56 -0.55 -0.05", "In 10 (6 O) 3.66 0.31 -0.02", "Zn 44 (4 O) 3.97 -0.03 -0.40"]}, "initial-state_shifts_in_r²SCAN_of_the_cell's_81_O": {"mean_change_from_the_perfect_film_of_the_11_within_4_Å_eV": -0.13, "greatest_eV": {"here": 0.55, "at_the_same_sites_in_the_perfect_film": 0.7}, "number_over_+0.8_eV": {"here": 0, "at_the_same_sites_in_the_perfect_film": 0}}, "rough_addition_to_the_shifts_beside_the_defect_if_it_were_alone,_with_no_background_or_free_carriers,_as_a_point_charge_in_the_film's_calculated_static_permittivity_eV": -0.2, "mean_seconds_for_one_hole_on_16_vCPUs,_with_the_last_two_starting_from_r²SCAN's_orbitals": {"the start in PBEsol": 178, "r²SCAN": 302, "LAK": 472, "HSE06": 1912}, "run_times": ["r²SCAN ground state, with core levels and field gradients, in VASP, 2 runs (153 to 154 atoms): 417 to 534 s each on 16 vCPUs (AMD EPYC, Intel Xeon).", "single points with a core hole in r²SCAN, then LAK, then HSE06, in VASP, 2 runs (154 atoms): 2,619 to 3,113 s each on 16 vCPUs (AMD EPYC).", "LAK ground state, with core levels and field gradients, in VASP (154 atoms): 640 s on 16 vCPUs (Intel Xeon).", "HSE06 ground state, with core levels and field gradients, in VASP (154 atoms): 2,158 s on 16 vCPUs (AMD EPYC)."]}